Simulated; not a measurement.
{"formula": "Zr2Ni2P3", "space_group": "C2/m", "property": "orbital make-up of the electronic states", "method": {"name": "r²SCAN, with Löwdin's projections of the states", "program": "our DFT code", "known_error": "In our tests on 61 crystals, our DFT code and VASP agreed within 0.05 eV on a centre and 1 point on a share nine times in ten, but another choice of orbitals often changes a share by 10 to 60% of itself, and typically moves a centre by 0.1 eV, or by 0.3 for an early metal's d and 0.7 for a metal's p."}, "notes": ["Our DFT code projects the states on free atoms' orbitals, made orthogonal by Löwdin's method, and our own script averages over energy, so counts and shares are approximate.", "A shell's centre is the mean energy of the middle 80% of its filled states, over all its element's atoms, and its marks are the means around their 10% and 90% points. Its count includes its share of the bonds, so a formally empty shell has one too.", "Energies are from the Fermi level, and states are counted down to −12 eV, or −17 for Zr 4d and P 3p. A shell may have gaps between its marks, so its centre is a mean and needn't be a level. Weight in a distant band can pull a mark far out, and the centre too.", "Densities of states are of both spins, and are converged to about 5%, except beside narrow peaks and in dips. Those at the Fermi level are averaged over about 0.1 eV, so beside a steep edge they take in its tail.", "The rest of the states lies in shells that aren't named, such as most elements' outer s, or in no orbital, as between the atoms. Most metals' empty p shells aren't projected on, so their neighbours' counts and shares take in part of that weight."], "structure": {"cell": {"a": 13.453, "b": 3.659, "c": 10.34, "beta": 124.09}, "sites": [["Zr", "4i", 0.1023, 0, 0.4492], ["Zr", "4i", 0.2384, 0, 0.8471], ["Ni", "4i", 0.0902, 0, 0.164], ["Ni", "4i", 0.4516, 0, 0.1862], ["P", "4i", 0.1073, 0, 0.9634], ["P", "4i", 0.3374, 0, 0.6874], ["P", "4i", 0.4098, 0, 0.3643]], "relaxed_in": "r²SCAN", "starting_structure": "a calculated one from the Alexandria database"}, "values": {"filled_shells": {"Zr 4d": {"electrons_per_atom": 3.2, "centre_eV": -3.15, "lower_mark_eV": null, "upper_mark_eV": -0.6}, "Ni 3d": {"electrons_per_atom": 8.9, "centre_eV": -2.54, "lower_mark_eV": -4.6, "upper_mark_eV": -1.0}, "P 3p": {"electrons_per_atom": 3.8, "centre_eV": -4.52, "lower_mark_eV": -6.5, "upper_mark_eV": -1.6}}, "states_at_the_fermi_level_per_eV_per_atom": 0.36, "mean_states_per_eV_per_atom_in_ranges_from_the_fermi_level": {"−1.5 to 0 eV": 0.62, "−0.3 to 0 eV": 0.44, "0 to 0.3 eV": 0.39, "0 to 1.5 eV": 0.38}, "shares_at_the_fermi_level_percent": {"Zr 4d": 35, "Ni 3d": 34, "P 3p": 24, "the rest": 7}, "states_at_the_fermi_level_per_eV_per_atom_of_its_element": {"Zr 4d": 0.45, "Ni 3d": 0.44, "P 3p": 0.2}}, "ground_state": {"method": "r²SCAN", "program": "our DFT code", "energy_above_hull_meV_per_atom": 30, "magnetic_order": "none"}, "notes_on_the_results": {"notes": ["Part of Zr 4d lies far down, among the s bands, which pull its lower mark down to −8.4 eV, so that isn't given as a value.", "Within 1.5 eV of the Fermi level the density of states, per eV and atom and averaged over about 0.1 eV, is highest (0.81) at −1.30 eV. Within 1.5 eV of the Fermi level it is lowest (0.28) at +0.30 eV."]}, "run_times": {"this_property": ["Our DFT code, r²SCAN single point with density of states (14 atoms, 10×10×10 k-mesh, 19×19×19 k-mesh for the density of states): 3.7 min on 16 vCPUs (AMD EPYC)."]}}